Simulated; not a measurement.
{"series": "Ions by the loss of H from MH2, in the gas", "what_changes": "the central atom, M", "about": "These values are gathered from the members' own records, and the series may have further members that aren't given here. A pair of members is compared in the methods that have both. The methods disagree on it if two put it in opposite orders, each by more than any stated margin, and it's otherwise too close to tell if one is within that margin. Signs are counted likewise. A percentage is null where the mean size is within the margin. Agreement between methods doesn't show that they're right.", "quantities": [{"quantity": "the threshold at 0 K of dissociative attachment, with the electron on what is lost, in eV", "methods_and_checks": ["A threshold is the least energy that an electron has to bring for the parts at rest, with no barrier or resonance calculated, and a negative one means that the step gives out energy. Single points in PySCF, in a triple-zeta basis with diffuse functions (quadruple zeta for CCSD(T)), on ωB97X-D3(BJ) structures, with a shared spin–orbit shift and, unless the value is vertical, zero-point energy. A member may never have been made. Each ion has the lowest form that any start reached. Other isomers weren't searched for, and may lie lower. Thresholds of attachment aren't checked against measurements."], "members": [{"member": "e⁻ + BeH2 → BeH + H⁻", "ωB97M-V": 3.35, "PBE0-D3(BJ)": 3.18, "r²SCAN-D4": 3.09, "B2GP-PLYP-D3(BJ)": 3.36, "CCSD(T)": 3.27}, {"member": "e⁻ + MgH2 → MgH + H⁻", "ωB97M-V": 2.3, "PBE0-D3(BJ)": 2.2, "r²SCAN-D4": 2.16, "B2GP-PLYP-D3(BJ)": 2.36, "CCSD(T)": 2.27}, {"member": "e⁻ + CaH2 → CaH + H⁻", "ωB97M-V": 1.92, "PBE0-D3(BJ)": 1.78, "r²SCAN-D4": 1.77, "B2GP-PLYP-D3(BJ)": 1.89, "CCSD(T)": 1.88}, {"member": "e⁻ + SrH2 → SrH + H⁻", "ωB97M-V": 1.76, "PBE0-D3(BJ)": 1.68, "r²SCAN-D4": 1.67, "B2GP-PLYP-D3(BJ)": 1.75, "CCSD(T)": 1.66}, {"member": "e⁻ + BaH2 → BaH + H⁻", "ωB97M-V": 1.78, "PBE0-D3(BJ)": 1.74, "r²SCAN-D4": 1.73, "B2GP-PLYP-D3(BJ)": 1.76, "CCSD(T)": 1.67}, {"member": "e⁻ + ScH2 → ScH + H⁻", "note": "The methods disagree on the spin of ScH: the triplet is lower in PBE0-D3(BJ) and r²SCAN-D4, by up to 0.02 eV. The relaxed ScH is taken as the singlet in every method. In ωB97M-V, ScH is a mixture of spins (⟨S²⟩ is 0.34, against 0.00 for a pure singlet), and no energy is corrected for that.", "ωB97M-V": 1.98, "PBE0-D3(BJ)": 2.14, "r²SCAN-D4": 2.1, "B2GP-PLYP-D3(BJ)": 2.21, "CCSD(T)": 1.96}, {"member": "e⁻ + YH2 → YH + H⁻", "ωB97M-V": 1.81, "PBE0-D3(BJ)": 2.13, "r²SCAN-D4": 2.31, "B2GP-PLYP-D3(BJ)": 2.01, "CCSD(T)": 1.75}, {"member": "e⁻ + LuH2 → LuH + H⁻", "ωB97M-V": 1.45, "PBE0-D3(BJ)": 1.74, "r²SCAN-D4": 1.91, "B2GP-PLYP-D3(BJ)": 1.65, "CCSD(T)": 1.44}, {"member": "e⁻ + TiH2 → TiH + H⁻", "ωB97M-V": 1.99, "PBE0-D3(BJ)": 1.96, "r²SCAN-D4": 1.91, "B2GP-PLYP-D3(BJ)": 2.14, "CCSD(T)": 2.07}, {"member": "e⁻ + ZrH2 → ZrH + H⁻", "note": "The doublet of ZrH lies too close to its quartet to be sure of its spin.", "ωB97M-V": 2.29, "PBE0-D3(BJ)": 2.28, "r²SCAN-D4": 2.19, "B2GP-PLYP-D3(BJ)": 2.48, "CCSD(T)": 2.35}, {"member": "e⁻ + HfH2 → HfH + H⁻", "note": "In ωB97M-V, HfH2 is a mixture of spins (⟨S²⟩ is 0.32, against 0.00 for a pure singlet), and no energy is corrected for that.", "ωB97M-V": 2.13, "PBE0-D3(BJ)": 2.33, "r²SCAN-D4": 2.3, "B2GP-PLYP-D3(BJ)": 2.31, "CCSD(T)": 2.11}, {"member": "e⁻ + VH2 → VH + H⁻", "ωB97M-V": 1.78, "PBE0-D3(BJ)": 1.74, "r²SCAN-D4": 1.72, "B2GP-PLYP-D3(BJ)": 1.92, "CCSD(T)": 1.82}, {"member": "e⁻ + NbH2 → NbH + H⁻", "ωB97M-V": 1.99, "PBE0-D3(BJ)": 1.99, "r²SCAN-D4": 1.94, "B2GP-PLYP-D3(BJ)": 2.14, "CCSD(T)": 2.0}, {"member": "e⁻ + TaH2 → TaH + H⁻", "note": "The methods disagree on the spin of TaH: the quintet is lower in PBE0-D3(BJ) and r²SCAN-D4, by up to 0.21 eV. The relaxed TaH is taken as the triplet in every method. The doublet of TaH2 lies too close to its quartet to be sure of its spin.", "ωB97M-V": 1.96, "PBE0-D3(BJ)": 2.37, "r²SCAN-D4": 2.23, "B2GP-PLYP-D3(BJ)": 2.19, "CCSD(T)": 1.97}, {"member": "e⁻ + CrH2 → CrH + H⁻", "ωB97M-V": 1.38, "PBE0-D3(BJ)": 1.37, "r²SCAN-D4": 1.39, "B2GP-PLYP-D3(BJ)": 1.43, "CCSD(T)": 1.42}, {"member": "e⁻ + MoH2 → MoH + H⁻", "ωB97M-V": 1.68, "PBE0-D3(BJ)": 1.72, "r²SCAN-D4": 1.69, "B2GP-PLYP-D3(BJ)": 1.84, "CCSD(T)": 1.66}, {"member": "e⁻ + WH2 → WH + H⁻", "ωB97M-V": 2.15, "PBE0-D3(BJ)": 2.17, "r²SCAN-D4": 2.16, "B2GP-PLYP-D3(BJ)": 2.32, "CCSD(T)": 2.09}, {"member": "e⁻ + MnH2 → MnH + H⁻", "note": "The methods disagree on the spin of MnH: the quintet is lower in ωB97M-V, by up to 0.09 eV. The relaxed MnH is taken as the septet in every method.", "ωB97M-V": 2.31, "PBE0-D3(BJ)": 2.29, "r²SCAN-D4": 2.24, "B2GP-PLYP-D3(BJ)": 2.41, "CCSD(T)": 2.27}, {"member": "e⁻ + ReH2 → ReH + H⁻", "note": "The quartet of ReH2 lies too close to its sextet to be sure of its spin.", "ωB97M-V": 1.72, "PBE0-D3(BJ)": 2.12, "r²SCAN-D4": 2.17, "B2GP-PLYP-D3(BJ)": 1.95, "CCSD(T)": 1.88}, {"member": "e⁻ + FeH2 → FeH + H⁻", "note": "In the reference determinant of CCSD(T), FeH is a mixture of spins (⟨S²⟩ is 4.38, against 3.75 for a pure quartet), which makes CCSD(T) and B2GP-PLYP-D3(BJ) less sure.", "ωB97M-V": 1.96, "PBE0-D3(BJ)": 2.18, "r²SCAN-D4": 1.97, "B2GP-PLYP-D3(BJ)": 2.56, "CCSD(T)": 2.28}, {"member": "e⁻ + RuH2 → RuH + H⁻", "ωB97M-V": 1.86, "PBE0-D3(BJ)": 1.92, "r²SCAN-D4": 1.97, "B2GP-PLYP-D3(BJ)": 2.01, "CCSD(T)": 1.9}, {"member": "e⁻ + OsH2 → OsH + H⁻", "ωB97M-V": 1.96, "PBE0-D3(BJ)": 2.27, "r²SCAN-D4": 2.34, "B2GP-PLYP-D3(BJ)": 2.21, "CCSD(T)": 2.05}, {"member": "e⁻ + CoH2 → CoH + H⁻", "note": "In the reference determinant of CCSD(T), CoH is a mixture of spins (⟨S²⟩ is 2.36, against 2.00 for a pure triplet), which makes CCSD(T) and B2GP-PLYP-D3(BJ) less sure. In B2GP-PLYP-D3(BJ), CoH slid away from the electronic state that it started in.", "ωB97M-V": 1.59, "PBE0-D3(BJ)": 1.78, "r²SCAN-D4": 1.58, "B2GP-PLYP-D3(BJ)": 2.34, "CCSD(T)": 1.81}, {"member": "e⁻ + IrH2 → IrH + H⁻", "ωB97M-V": 2.26, "PBE0-D3(BJ)": 2.4, "r²SCAN-D4": 2.44, "B2GP-PLYP-D3(BJ)": 2.49, "CCSD(T)": 2.38}, {"member": "e⁻ + NiH2 → NiH + H⁻", "note": "The methods disagree on the spin of NiH2: the singlet is lower in B2GP-PLYP-D3(BJ), by up to 0.54 eV. The relaxed NiH2 is taken as the triplet in every method. In the reference determinant of B2GP-PLYP-D3(BJ), NiH is a mixture of spins (⟨S²⟩ is 1.41, against 0.75 for a pure doublet), which makes B2GP-PLYP-D3(BJ) less sure.", "ωB97M-V": 1.19, "PBE0-D3(BJ)": 1.37, "r²SCAN-D4": 1.54, "B2GP-PLYP-D3(BJ)": 1.69, "CCSD(T)": 1.2}, {"member": "e⁻ + PdH2 → PdH + H⁻", "note": "One start of PdH2 rearranged or fell apart, and ended 1.8 eV lower in the search's def2-SVP. The values are for the intact form.", "ωB97M-V": 0.32, "PBE0-D3(BJ)": 0.54, "r²SCAN-D4": 0.67, "B2GP-PLYP-D3(BJ)": 0.55, "CCSD(T)": 0.36}, {"member": "e⁻ + PtH2 → PtH + H⁻", "note": "The spin–orbit shift, which is only rough for a transition metal's ions, is 0.39 eV for this value.", "ωB97M-V": 2.1, "PBE0-D3(BJ)": 2.34, "r²SCAN-D4": 2.52, "B2GP-PLYP-D3(BJ)": 2.48, "CCSD(T)": 2.41}, {"member": "e⁻ + CuH2 → CuH + H⁻", "ωB97M-V": 0.55, "PBE0-D3(BJ)": 0.74, "r²SCAN-D4": 0.93, "B2GP-PLYP-D3(BJ)": 0.08, "CCSD(T)": 0.49}, {"member": "e⁻ + ZnH2 → ZnH + H⁻", "ωB97M-V": 2.62, "PBE0-D3(BJ)": 2.62, "r²SCAN-D4": 2.59, "B2GP-PLYP-D3(BJ)": 2.75, "CCSD(T)": 2.66}, {"member": "e⁻ + CdH2 → CdH + H⁻", "ωB97M-V": 2.36, "PBE0-D3(BJ)": 2.34, "r²SCAN-D4": 2.28, "B2GP-PLYP-D3(BJ)": 2.42, "CCSD(T)": 2.3}, {"member": "e⁻ + BH2 → BH + H⁻", "ωB97M-V": 2.7, "PBE0-D3(BJ)": 3.14, "r²SCAN-D4": 3.25, "B2GP-PLYP-D3(BJ)": 3.1, "CCSD(T)": 2.67}, {"member": "e⁻ + AlH2 → AlH + H⁻", "ωB97M-V": 1.16, "PBE0-D3(BJ)": 1.52, "r²SCAN-D4": 1.63, "B2GP-PLYP-D3(BJ)": 1.54, "CCSD(T)": 1.31}, {"member": "e⁻ + GaH2 → GaH + H⁻", "ωB97M-V": 0.86, "PBE0-D3(BJ)": 1.09, "r²SCAN-D4": 1.17, "B2GP-PLYP-D3(BJ)": 1.12, "CCSD(T)": 0.91}, {"member": "e⁻ + InH2 → InH + H⁻", "ωB97M-V": 0.69, "PBE0-D3(BJ)": 0.84, "r²SCAN-D4": 0.88, "B2GP-PLYP-D3(BJ)": 0.8, "CCSD(T)": 0.64}, {"member": "e⁻ + CH2 → CH + H⁻", "ωB97M-V": 3.53, "PBE0-D3(BJ)": 3.92, "r²SCAN-D4": 4.01, "B2GP-PLYP-D3(BJ)": 3.81, "CCSD(T)": 3.56}, {"member": "e⁻ + SiH2 → SiH + H⁻", "ωB97M-V": 2.52, "PBE0-D3(BJ)": 2.5, "r²SCAN-D4": 2.43, "B2GP-PLYP-D3(BJ)": 2.63, "CCSD(T)": 2.52}, {"member": "e⁻ + GeH2 → GeH + H⁻", "ωB97M-V": 2.14, "PBE0-D3(BJ)": 2.23, "r²SCAN-D4": 2.17, "B2GP-PLYP-D3(BJ)": 2.33, "CCSD(T)": 2.2}, {"member": "e⁻ + SnH2 → SnH + H⁻", "ωB97M-V": 1.82, "PBE0-D3(BJ)": 1.91, "r²SCAN-D4": 1.84, "B2GP-PLYP-D3(BJ)": 1.99, "CCSD(T)": 1.86}, {"member": "e⁻ + PbH2 → PbH + H⁻", "ωB97M-V": 1.41, "PBE0-D3(BJ)": 1.51, "r²SCAN-D4": 1.44, "B2GP-PLYP-D3(BJ)": 1.56, "CCSD(T)": 1.44}, {"member": "e⁻ + NH2 → NH + H⁻", "ωB97M-V": 3.19, "PBE0-D3(BJ)": 3.32, "r²SCAN-D4": 3.28, "B2GP-PLYP-D3(BJ)": 3.38, "CCSD(T)": 3.22}, {"member": "e⁻ + PH2 → PH + H⁻", "ωB97M-V": 2.54, "PBE0-D3(BJ)": 2.61, "r²SCAN-D4": 2.57, "B2GP-PLYP-D3(BJ)": 2.68, "CCSD(T)": 2.52}, {"member": "e⁻ + AsH2 → AsH + H⁻", "ωB97M-V": 2.17, "PBE0-D3(BJ)": 2.29, "r²SCAN-D4": 2.26, "B2GP-PLYP-D3(BJ)": 2.34, "CCSD(T)": 2.17}, {"member": "e⁻ + SbH2 → SbH + H⁻", "ωB97M-V": 1.87, "PBE0-D3(BJ)": 1.98, "r²SCAN-D4": 1.92, "B2GP-PLYP-D3(BJ)": 2.03, "CCSD(T)": 1.85}, {"member": "e⁻ + BiH2 → BiH + H⁻", "ωB97M-V": 1.41, "PBE0-D3(BJ)": 1.52, "r²SCAN-D4": 1.44, "B2GP-PLYP-D3(BJ)": 1.55, "CCSD(T)": 1.36}, {"member": "e⁻ + H2O → OH + H⁻", "ωB97M-V": 4.23, "PBE0-D3(BJ)": 4.29, "r²SCAN-D4": 4.19, "B2GP-PLYP-D3(BJ)": 4.42, "CCSD(T)": 4.32}, {"member": "e⁻ + H2S → SH + H⁻", "ωB97M-V": 3.1, "PBE0-D3(BJ)": 3.17, "r²SCAN-D4": 3.09, "B2GP-PLYP-D3(BJ)": 3.22, "CCSD(T)": 3.12}, {"member": "e⁻ + H2Se → SeH + H⁻", "ωB97M-V": 2.49, "PBE0-D3(BJ)": 2.65, "r²SCAN-D4": 2.6, "B2GP-PLYP-D3(BJ)": 2.69, "CCSD(T)": 2.57}], "agreement": {"margin": 0.05, "all methods": {"on_each_member's_sign": {"agree": 47, "disagree": 0}, "on_each_pair's_order": {"agree": 869, "disagree": 109, "too_close_to_tell": 103}}, "PBE0-D3(BJ) against ωB97M-V": {"on_each_member's_sign": {"agree": 47, "disagree": 0}, "on_each_pair's_order": {"agree": 935, "disagree": 32, "too_close_to_tell": 114}, "mean_difference": 0.119, "mean_absolute_difference_as_percent_of_the_mean_size": 7.4, "mean_absolute_difference_in_changes_between_members_as_percent_of_their_mean_size": 21.3}, "r²SCAN-D4 against ωB97M-V": {"on_each_member's_sign": {"agree": 47, "disagree": 0}, "on_each_pair's_order": {"agree": 915, "disagree": 64, "too_close_to_tell": 102}, "mean_difference": 0.114, "mean_absolute_difference_as_percent_of_the_mean_size": 8.4, "mean_absolute_difference_in_changes_between_members_as_percent_of_their_mean_size": 29.0}, "B2GP-PLYP-D3(BJ) against ωB97M-V": {"on_each_member's_sign": {"agree": 47, "disagree": 0}, "on_each_pair's_order": {"agree": 959, "disagree": 43, "too_close_to_tell": 79}, "mean_difference": 0.182, "mean_absolute_difference_as_percent_of_the_mean_size": 10.2, "mean_absolute_difference_in_changes_between_members_as_percent_of_their_mean_size": 21.1}, "CCSD(T) against ωB97M-V": {"on_each_member's_sign": {"agree": 47, "disagree": 0}, "on_each_pair's_order": {"agree": 980, "disagree": 17, "too_close_to_tell": 84}, "mean_difference": 0.0274, "mean_absolute_difference_as_percent_of_the_mean_size": 3.2, "mean_absolute_difference_in_changes_between_members_as_percent_of_their_mean_size": 11.8}}}, {"quantity": "the threshold at 0 K of dissociative ionisation, in eV", "methods_and_checks": ["A threshold is the least energy that an electron has to bring for the parts at rest, with no barrier or resonance calculated, and a negative one means that the step gives out energy. Single points in PySCF, in a triple-zeta basis with diffuse functions (quadruple zeta for CCSD(T)), on ωB97X-D3(BJ) structures, with a shared spin–orbit shift and, unless the value is vertical, zero-point energy. A member may never have been made. Each ion has the lowest form that any start reached. Other isomers weren't searched for, and may lie lower. The check that follows covers only the members that are marked as within it. On 16 measured thresholds of dissociative ionisation (of halomethanes, three hydrides and three carbonyls), ωB97M-V is off by a mean of 0.25 eV (2.1%), which passes the limit of 3% that was set beforehand, as do its trends."], "members": [{"member": "e⁻ + MgH2 → MgH⁺ + H + 2 e⁻", "ωB97M-V": 9.92, "PBE0-D3(BJ)": 9.86, "r²SCAN-D4": 9.93, "B2GP-PLYP-D3(BJ)": 9.84, "CCSD(T)": 9.91}, {"member": "e⁻ + CaH2 → CaH⁺ + H + 2 e⁻", "ωB97M-V": 8.22, "PBE0-D3(BJ)": 8.04, "r²SCAN-D4": 8.05, "B2GP-PLYP-D3(BJ)": 8.06, "CCSD(T)": 8.26}, {"member": "e⁻ + SrH2 → SrH⁺ + H + 2 e⁻", "ωB97M-V": 7.7, "PBE0-D3(BJ)": 7.56, "r²SCAN-D4": 7.58, "B2GP-PLYP-D3(BJ)": 7.54, "CCSD(T)": 7.66}, {"member": "e⁻ + BaH2 → BaH⁺ + H + 2 e⁻", "ωB97M-V": 7.21, "PBE0-D3(BJ)": 7.12, "r²SCAN-D4": 7.14, "B2GP-PLYP-D3(BJ)": 7.03, "CCSD(T)": 7.16}, {"member": "e⁻ + ScH2 → ScH⁺ + H + 2 e⁻", "ωB97M-V": 8.96, "PBE0-D3(BJ)": 8.95, "r²SCAN-D4": 9.12, "B2GP-PLYP-D3(BJ)": 8.98, "CCSD(T)": 9.14}, {"member": "e⁻ + YH2 → YH⁺ + H + 2 e⁻", "ωB97M-V": 8.92, "PBE0-D3(BJ)": 8.89, "r²SCAN-D4": 9.01, "B2GP-PLYP-D3(BJ)": 8.79, "CCSD(T)": 8.87}, {"member": "e⁻ + LuH2 → LuH⁺ + H + 2 e⁻", "ωB97M-V": 9.01, "PBE0-D3(BJ)": 8.92, "r²SCAN-D4": 9.09, "B2GP-PLYP-D3(BJ)": 8.76, "CCSD(T)": 8.89}, {"member": "e⁻ + TiH2 → TiH⁺ + H + 2 e⁻", "ωB97M-V": 9.25, "PBE0-D3(BJ)": 9.24, "r²SCAN-D4": 9.44, "B2GP-PLYP-D3(BJ)": 9.18, "CCSD(T)": 9.35}, {"member": "e⁻ + ZrH2 → ZrH⁺ + H + 2 e⁻", "ωB97M-V": 9.47, "PBE0-D3(BJ)": 9.52, "r²SCAN-D4": 9.67, "B2GP-PLYP-D3(BJ)": 9.5, "CCSD(T)": 9.63}, {"member": "e⁻ + HfH2 → HfH⁺ + H + 2 e⁻", "note": "In ωB97M-V, HfH2 is a mixture of spins (⟨S²⟩ is 0.32, against 0.00 for a pure singlet), and no energy is corrected for that. In ωB97M-V, HfH⁺ is a mixture of spins (⟨S²⟩ is 0.50, against 0.00 for a pure singlet), and no energy is corrected for that.", "ωB97M-V": 9.66, "PBE0-D3(BJ)": 9.66, "r²SCAN-D4": 9.76, "B2GP-PLYP-D3(BJ)": 9.56, "CCSD(T)": 9.69}, {"member": "e⁻ + VH2 → VH⁺ + H + 2 e⁻", "ωB97M-V": 9.48, "PBE0-D3(BJ)": 9.45, "r²SCAN-D4": 9.65, "B2GP-PLYP-D3(BJ)": 9.32, "CCSD(T)": 9.5}, {"member": "e⁻ + NbH2 → NbH⁺ + H + 2 e⁻", "ωB97M-V": 9.68, "PBE0-D3(BJ)": 9.71, "r²SCAN-D4": 9.88, "B2GP-PLYP-D3(BJ)": 9.63, "CCSD(T)": 9.77}, {"member": "e⁻ + TaH2 → TaH⁺ + H + 2 e⁻", "note": "The doublet of TaH2 lies too close to its quartet to be sure of its spin.", "ωB97M-V": 10.05, "PBE0-D3(BJ)": 10.05, "r²SCAN-D4": 10.12, "B2GP-PLYP-D3(BJ)": 9.92, "CCSD(T)": 10.01}, {"member": "e⁻ + CrH2 → CrH⁺ + H + 2 e⁻", "ωB97M-V": 9.67, "PBE0-D3(BJ)": 9.7, "r²SCAN-D4": 9.99, "B2GP-PLYP-D3(BJ)": 9.54, "CCSD(T)": 9.72}, {"member": "e⁻ + MoH2 → MoH⁺ + H + 2 e⁻", "ωB97M-V": 9.92, "PBE0-D3(BJ)": 10.02, "r²SCAN-D4": 10.29, "B2GP-PLYP-D3(BJ)": 9.9, "CCSD(T)": 10.03}, {"member": "e⁻ + WH2 → WH⁺ + H + 2 e⁻", "ωB97M-V": 10.83, "PBE0-D3(BJ)": 10.88, "r²SCAN-D4": 11.04, "B2GP-PLYP-D3(BJ)": 10.73, "CCSD(T)": 10.79}, {"member": "e⁻ + MnH2 → MnH⁺ + H + 2 e⁻", "ωB97M-V": 10.04, "PBE0-D3(BJ)": 9.9, "r²SCAN-D4": 10.0, "B2GP-PLYP-D3(BJ)": 9.9, "CCSD(T)": 10.04}, {"member": "e⁻ + ReH2 → ReH⁺ + H + 2 e⁻", "note": "The quartet of ReH2 lies too close to its sextet to be sure of its spin.", "ωB97M-V": 10.09, "PBE0-D3(BJ)": 9.97, "r²SCAN-D4": 10.05, "B2GP-PLYP-D3(BJ)": 9.91, "CCSD(T)": 9.98}, {"member": "e⁻ + FeH2 → FeH⁺ + H + 2 e⁻", "ωB97M-V": 10.34, "PBE0-D3(BJ)": 10.24, "r²SCAN-D4": 10.33, "B2GP-PLYP-D3(BJ)": 10.27, "CCSD(T)": 10.4}, {"member": "e⁻ + RuH2 → RuH⁺ + H + 2 e⁻", "note": "The methods disagree on the spin of RuH⁺: the triplet is lower in ωB97M-V, by up to 0.20 eV. The relaxed RuH⁺ is taken as the quintet in every method.", "ωB97M-V": 10.85, "PBE0-D3(BJ)": 10.77, "r²SCAN-D4": 10.98, "B2GP-PLYP-D3(BJ)": 10.72, "CCSD(T)": 10.78}, {"member": "e⁻ + OsH2 → OsH⁺ + H + 2 e⁻", "ωB97M-V": 11.06, "PBE0-D3(BJ)": 10.97, "r²SCAN-D4": 11.18, "B2GP-PLYP-D3(BJ)": 10.95, "CCSD(T)": 10.9}, {"member": "e⁻ + CoH2 → CoH⁺ + H + 2 e⁻", "ωB97M-V": 10.42, "PBE0-D3(BJ)": 10.31, "r²SCAN-D4": 10.45, "B2GP-PLYP-D3(BJ)": 10.35, "CCSD(T)": 10.43}, {"member": "e⁻ + IrH2 → IrH⁺ + H + 2 e⁻", "ωB97M-V": 11.83, "PBE0-D3(BJ)": 11.8, "r²SCAN-D4": 11.95, "B2GP-PLYP-D3(BJ)": 11.82, "CCSD(T)": 11.84}, {"member": "e⁻ + NiH2 → NiH⁺ + H + 2 e⁻", "note": "The methods disagree on the spin of NiH2: the singlet is lower in B2GP-PLYP-D3(BJ), by up to 0.54 eV. The relaxed NiH2 is taken as the triplet in every method.", "ωB97M-V": 10.54, "PBE0-D3(BJ)": 10.45, "r²SCAN-D4": 10.75, "B2GP-PLYP-D3(BJ)": 10.34, "CCSD(T)": 10.51}, {"member": "e⁻ + PdH2 → PdH⁺ + H + 2 e⁻", "note": "One start of PdH2 rearranged or fell apart, and ended 1.8 eV lower in the search's def2-SVP. The values are for the intact form.", "ωB97M-V": 9.62, "PBE0-D3(BJ)": 9.86, "r²SCAN-D4": 10.21, "B2GP-PLYP-D3(BJ)": 9.66, "CCSD(T)": 9.59}, {"member": "e⁻ + PtH2 → PtH⁺ + H + 2 e⁻", "note": "In ωB97M-V, PtH⁺ is a mixture of spins (⟨S²⟩ is 0.37, against 0.00 for a pure singlet), and no energy is corrected for that.", "ωB97M-V": 12.18, "PBE0-D3(BJ)": 12.37, "r²SCAN-D4": 12.66, "B2GP-PLYP-D3(BJ)": 12.45, "CCSD(T)": 12.52}, {"member": "e⁻ + CuH2 → CuH⁺ + H + 2 e⁻", "ωB97M-V": 10.69, "PBE0-D3(BJ)": 10.69, "r²SCAN-D4": 11.06, "B2GP-PLYP-D3(BJ)": 10.59, "CCSD(T)": 10.69}, {"member": "e⁻ + ZnH2 → ZnH⁺ + H + 2 e⁻", "ωB97M-V": 11.2, "PBE0-D3(BJ)": 11.13, "r²SCAN-D4": 11.38, "B2GP-PLYP-D3(BJ)": 11.12, "CCSD(T)": 11.19}, {"member": "e⁻ + CdH2 → CdH⁺ + H + 2 e⁻", "ωB97M-V": 10.6, "PBE0-D3(BJ)": 10.53, "r²SCAN-D4": 10.69, "B2GP-PLYP-D3(BJ)": 10.52, "CCSD(T)": 10.61}, {"member": "e⁻ + BH2 → BH⁺ + H + 2 e⁻", "ωB97M-V": 13.2, "PBE0-D3(BJ)": 13.25, "r²SCAN-D4": 13.28, "B2GP-PLYP-D3(BJ)": 13.12, "CCSD(T)": 13.18}, {"member": "e⁻ + AlH2 → AlH⁺ + H + 2 e⁻", "ωB97M-V": 10.12, "PBE0-D3(BJ)": 10.23, "r²SCAN-D4": 10.32, "B2GP-PLYP-D3(BJ)": 10.15, "CCSD(T)": 10.32}, {"member": "e⁻ + GaH2 → GaH⁺ + H + 2 e⁻", "ωB97M-V": 10.07, "PBE0-D3(BJ)": 10.03, "r²SCAN-D4": 10.19, "B2GP-PLYP-D3(BJ)": 9.99, "CCSD(T)": 10.13}, {"member": "e⁻ + InH2 → InH⁺ + H + 2 e⁻", "ωB97M-V": 9.48, "PBE0-D3(BJ)": 9.34, "r²SCAN-D4": 9.44, "B2GP-PLYP-D3(BJ)": 9.25, "CCSD(T)": 9.4}, {"member": "e⁻ + CH2 → CH⁺ + H + 2 e⁻", "ωB97M-V": 14.96, "PBE0-D3(BJ)": 15.49, "r²SCAN-D4": 15.64, "B2GP-PLYP-D3(BJ)": 15.1, "CCSD(T)": 14.87}, {"member": "e⁻ + SiH2 → SiH⁺ + H + 2 e⁻", "ωB97M-V": 11.01, "PBE0-D3(BJ)": 11.16, "r²SCAN-D4": 11.31, "B2GP-PLYP-D3(BJ)": 11.01, "CCSD(T)": 11.16}, {"member": "e⁻ + GeH2 → GeH⁺ + H + 2 e⁻", "ωB97M-V": 10.58, "PBE0-D3(BJ)": 10.65, "r²SCAN-D4": 10.84, "B2GP-PLYP-D3(BJ)": 10.57, "CCSD(T)": 10.69}, {"member": "e⁻ + SnH2 → SnH⁺ + H + 2 e⁻", "ωB97M-V": 9.85, "PBE0-D3(BJ)": 9.85, "r²SCAN-D4": 9.99, "B2GP-PLYP-D3(BJ)": 9.76, "CCSD(T)": 9.89}, {"member": "e⁻ + PbH2 → PbH⁺ + H + 2 e⁻", "ωB97M-V": 9.41, "PBE0-D3(BJ)": 9.4, "r²SCAN-D4": 9.51, "B2GP-PLYP-D3(BJ)": 9.3, "CCSD(T)": 9.41}, {"member": "e⁻ + NH2 → NH⁺ + H + 2 e⁻", "note": "The methods disagree on the spin of NH⁺: the quartet is lower in PBE0-D3(BJ) and r²SCAN-D4, by up to 0.21 eV. The relaxed NH⁺ is taken as the doublet in every method. In the reference determinant of CCSD(T), NH⁺ is a mixture of spins (⟨S²⟩ is 1.07, against 0.75 for a pure doublet), which makes CCSD(T) less sure.", "ωB97M-V": 17.4, "PBE0-D3(BJ)": 17.6, "r²SCAN-D4": 17.59, "B2GP-PLYP-D3(BJ)": 17.41, "CCSD(T)": 17.42}, {"member": "e⁻ + PH2 → PH⁺ + H + 2 e⁻", "ωB97M-V": 13.27, "PBE0-D3(BJ)": 13.45, "r²SCAN-D4": 13.63, "B2GP-PLYP-D3(BJ)": 13.25, "CCSD(T)": 13.37}, {"member": "e⁻ + AsH2 → AsH⁺ + H + 2 e⁻", "ωB97M-V": 12.36, "PBE0-D3(BJ)": 12.51, "r²SCAN-D4": 12.73, "B2GP-PLYP-D3(BJ)": 12.34, "CCSD(T)": 12.45}, {"member": "e⁻ + SbH2 → SbH⁺ + H + 2 e⁻", "ωB97M-V": 11.21, "PBE0-D3(BJ)": 11.27, "r²SCAN-D4": 11.44, "B2GP-PLYP-D3(BJ)": 11.12, "CCSD(T)": 11.2}, {"member": "e⁻ + BiH2 → BiH⁺ + H + 2 e⁻", "ωB97M-V": 10.18, "PBE0-D3(BJ)": 10.24, "r²SCAN-D4": 10.37, "B2GP-PLYP-D3(BJ)": 10.07, "CCSD(T)": 10.12}, {"member": "e⁻ + H2O → OH⁺ + H + 2 e⁻", "ωB97M-V": 17.97, "PBE0-D3(BJ)": 17.83, "r²SCAN-D4": 17.86, "B2GP-PLYP-D3(BJ)": 17.85, "CCSD(T)": 17.96}, {"member": "e⁻ + H2S → SH⁺ + H + 2 e⁻", "ωB97M-V": 14.25, "PBE0-D3(BJ)": 14.11, "r²SCAN-D4": 14.14, "B2GP-PLYP-D3(BJ)": 14.02, "CCSD(T)": 14.19}, {"member": "e⁻ + H2Se → SeH⁺ + H + 2 e⁻", "ωB97M-V": 13.03, "PBE0-D3(BJ)": 13.01, "r²SCAN-D4": 13.09, "B2GP-PLYP-D3(BJ)": 12.92, "CCSD(T)": 13.04}], "agreement": {"margin": 0.05, "all methods": {"on_each_member's_sign": {"agree": 46, "disagree": 0}, "on_each_pair's_order": {"agree": 972, "disagree": 21, "too_close_to_tell": 42}}, "PBE0-D3(BJ) against ωB97M-V": {"on_each_member's_sign": {"agree": 46, "disagree": 0}, "on_each_pair's_order": {"agree": 992, "disagree": 3, "too_close_to_tell": 40}, "mean_difference": 0.00478, "mean_absolute_difference_as_percent_of_the_mean_size": 0.9, "mean_absolute_difference_in_changes_between_members_as_percent_of_their_mean_size": 6.3}, "r²SCAN-D4 against ωB97M-V": {"on_each_member's_sign": {"agree": 46, "disagree": 0}, "on_each_pair's_order": {"agree": 984, "disagree": 15, "too_close_to_tell": 36}, "mean_difference": 0.153, "mean_absolute_difference_as_percent_of_the_mean_size": 1.7, "mean_absolute_difference_in_changes_between_members_as_percent_of_their_mean_size": 9.1}, "B2GP-PLYP-D3(BJ) against ωB97M-V": {"on_each_member's_sign": {"agree": 46, "disagree": 0}, "on_each_pair's_order": {"agree": 999, "disagree": 2, "too_close_to_tell": 34}, "mean_difference": -0.0793, "mean_absolute_difference_as_percent_of_the_mean_size": 1.0, "mean_absolute_difference_in_changes_between_members_as_percent_of_their_mean_size": 4.7}, "CCSD(T) against ωB97M-V": {"on_each_member's_sign": {"agree": 46, "disagree": 0}, "on_each_pair's_order": {"agree": 996, "disagree": 2, "too_close_to_tell": 37}, "mean_difference": 0.0196, "mean_absolute_difference_as_percent_of_the_mean_size": 0.6, "mean_absolute_difference_in_changes_between_members_as_percent_of_their_mean_size": 4.6}}}, {"quantity": "the threshold at 0 K of dissociative attachment, with the electron on what remains, in eV", "methods_and_checks": ["A threshold is the least energy that an electron has to bring for the parts at rest, with no barrier or resonance calculated, and a negative one means that the step gives out energy. Single points in PySCF, in a triple-zeta basis with diffuse functions (quadruple zeta for CCSD(T)), on ωB97X-D3(BJ) structures, with a shared spin–orbit shift and, unless the value is vertical, zero-point energy. A member may never have been made. Each ion has the lowest form that any start reached. Other isomers weren't searched for, and may lie lower. Thresholds of attachment aren't checked against measurements."], "members": [{"member": "e⁻ + MgH2 → MgH⁻ + H", "ωB97M-V": 2.23, "PBE0-D3(BJ)": 2.0, "r²SCAN-D4": 2.13, "B2GP-PLYP-D3(BJ)": 2.16, "CCSD(T)": 2.12}, {"member": "e⁻ + CaH2 → CaH⁻ + H", "ωB97M-V": 1.84, "PBE0-D3(BJ)": 1.56, "r²SCAN-D4": 1.71, "B2GP-PLYP-D3(BJ)": 1.63, "CCSD(T)": 1.66}, {"member": "e⁻ + SrH2 → SrH⁻ + H", "ωB97M-V": 1.67, "PBE0-D3(BJ)": 1.46, "r²SCAN-D4": 1.6, "B2GP-PLYP-D3(BJ)": 1.47, "CCSD(T)": 1.45}, {"member": "e⁻ + BaH2 → BaH⁻ + H", "ωB97M-V": 1.77, "PBE0-D3(BJ)": 1.61, "r²SCAN-D4": 1.76, "B2GP-PLYP-D3(BJ)": 1.56, "CCSD(T)": 1.55}, {"member": "e⁻ + ScH2 → ScH⁻ + H", "ωB97M-V": 2.11, "PBE0-D3(BJ)": 1.99, "r²SCAN-D4": 2.07, "B2GP-PLYP-D3(BJ)": 2.07, "CCSD(T)": 1.99}, {"member": "e⁻ + YH2 → YH⁻ + H", "note": "In the reference determinant of B2GP-PLYP-D3(BJ), YH⁻ is a mixture of spins (⟨S²⟩ is 0.93, against 0.75 for a pure doublet), which makes B2GP-PLYP-D3(BJ) less sure.", "ωB97M-V": 2.38, "PBE0-D3(BJ)": 2.22, "r²SCAN-D4": 2.19, "B2GP-PLYP-D3(BJ)": 2.35, "CCSD(T)": 2.18}, {"member": "e⁻ + TiH2 → TiH⁻ + H", "ωB97M-V": 2.07, "PBE0-D3(BJ)": 1.98, "r²SCAN-D4": 2.05, "B2GP-PLYP-D3(BJ)": 2.02, "CCSD(T)": 1.96}, {"member": "e⁻ + ZrH2 → ZrH⁻ + H", "note": "In the reference determinant of B2GP-PLYP-D3(BJ), ZrH⁻ is a mixture of spins (⟨S²⟩ is 2.27, against 2.00 for a pure triplet), which makes B2GP-PLYP-D3(BJ) less sure.", "ωB97M-V": 2.3, "PBE0-D3(BJ)": 2.25, "r²SCAN-D4": 2.26, "B2GP-PLYP-D3(BJ)": 2.3, "CCSD(T)": 2.13}, {"member": "e⁻ + HfH2 → HfH⁻ + H", "note": "In ωB97M-V, HfH2 is a mixture of spins (⟨S²⟩ is 0.32, against 0.00 for a pure singlet), and no energy is corrected for that.", "ωB97M-V": 2.67, "PBE0-D3(BJ)": 2.46, "r²SCAN-D4": 2.47, "B2GP-PLYP-D3(BJ)": 2.58, "CCSD(T)": 2.53}, {"member": "e⁻ + VH2 → VH⁻ + H", "ωB97M-V": 1.98, "PBE0-D3(BJ)": 1.87, "r²SCAN-D4": 1.96, "B2GP-PLYP-D3(BJ)": 1.91, "CCSD(T)": 1.85}, {"member": "e⁻ + NbH2 → NbH⁻ + H", "note": "The methods disagree on the spin of NbH⁻: the sextet is lower in PBE0-D3(BJ) and r²SCAN-D4, by up to 0.25 eV. The relaxed NbH⁻ is taken as the quartet in every method. In the reference determinant of B2GP-PLYP-D3(BJ), NbH⁻ is a mixture of spins (⟨S²⟩ is 4.09, against 3.75 for a pure quartet), which makes B2GP-PLYP-D3(BJ) less sure.", "ωB97M-V": 2.04, "PBE0-D3(BJ)": 2.05, "r²SCAN-D4": 2.09, "B2GP-PLYP-D3(BJ)": 2.04, "CCSD(T)": 1.88}, {"member": "e⁻ + TaH2 → TaH⁻ + H", "note": "The doublet of TaH2 lies too close to its quartet to be sure of its spin.", "ωB97M-V": 2.02, "PBE0-D3(BJ)": 2.07, "r²SCAN-D4": 2.14, "B2GP-PLYP-D3(BJ)": 2.05, "CCSD(T)": 1.89}, {"member": "e⁻ + CrH2 → CrH⁻ + H", "note": "The methods disagree on the spin of CrH⁻: the septet is lower in PBE0-D3(BJ) and r²SCAN-D4, by up to 0.05 eV. The relaxed CrH⁻ is taken as the quintet in every method. In ωB97M-V, CrH⁻ is a mixture of spins (⟨S²⟩ is 6.61, against 6.00 for a pure quintet), and no energy is corrected for that.", "ωB97M-V": 1.69, "PBE0-D3(BJ)": 1.59, "r²SCAN-D4": 1.7, "B2GP-PLYP-D3(BJ)": 1.57, "CCSD(T)": 1.65}, {"member": "e⁻ + MoH2 → MoH⁻ + H", "note": "The methods disagree on the spin of MoH⁻: the septet is lower in PBE0-D3(BJ) and r²SCAN-D4, by up to 0.05 eV. The relaxed MoH⁻ is taken as the quintet in every method. In the reference determinant of CCSD(T), MoH⁻ is a mixture of spins (⟨S²⟩ is 6.57, against 6.00 for a pure quintet), which makes CCSD(T) and B2GP-PLYP-D3(BJ) less sure.", "ωB97M-V": 1.91, "PBE0-D3(BJ)": 1.95, "r²SCAN-D4": 2.01, "B2GP-PLYP-D3(BJ)": 1.93, "CCSD(T)": 1.81}, {"member": "e⁻ + WH2 → WH⁻ + H", "note": "In the reference determinant of B2GP-PLYP-D3(BJ), WH⁻ is a mixture of spins (⟨S²⟩ is 6.48, against 6.00 for a pure quintet), which makes B2GP-PLYP-D3(BJ) less sure.", "ωB97M-V": 1.92, "PBE0-D3(BJ)": 2.01, "r²SCAN-D4": 2.09, "B2GP-PLYP-D3(BJ)": 1.99, "CCSD(T)": 1.8}, {"member": "e⁻ + MnH2 → MnH⁻ + H", "ωB97M-V": 2.14, "PBE0-D3(BJ)": 2.18, "r²SCAN-D4": 2.2, "B2GP-PLYP-D3(BJ)": 2.22, "CCSD(T)": 2.18}, {"member": "e⁻ + ReH2 → ReH⁻ + H", "note": "The quartet of ReH2 lies too close to its sextet to be sure of its spin.", "ωB97M-V": 1.74, "PBE0-D3(BJ)": 1.91, "r²SCAN-D4": 2.0, "B2GP-PLYP-D3(BJ)": 1.77, "CCSD(T)": 1.76}, {"member": "e⁻ + FeH2 → FeH⁻ + H", "ωB97M-V": 2.03, "PBE0-D3(BJ)": 1.94, "r²SCAN-D4": 1.73, "B2GP-PLYP-D3(BJ)": 2.22, "CCSD(T)": 2.07}, {"member": "e⁻ + RuH2 → RuH⁻ + H", "note": "In ωB97M-V, RuH⁻ is a mixture of spins (⟨S²⟩ is 2.32, against 2.00 for a pure triplet), and no energy is corrected for that.", "ωB97M-V": 1.96, "PBE0-D3(BJ)": 1.9, "r²SCAN-D4": 1.94, "B2GP-PLYP-D3(BJ)": 2.01, "CCSD(T)": 1.88}, {"member": "e⁻ + OsH2 → OsH⁻ + H", "note": "The quintet of OsH⁻ lies too close to its triplet to be sure of its spin. In the reference determinant of CCSD(T), OsH⁻ is a mixture of spins (⟨S²⟩ is 2.25, against 2.00 for a pure triplet), which makes CCSD(T) and B2GP-PLYP-D3(BJ) less sure.", "ωB97M-V": 1.96, "PBE0-D3(BJ)": 1.94, "r²SCAN-D4": 2.01, "B2GP-PLYP-D3(BJ)": 1.96, "CCSD(T)": 1.79}, {"member": "e⁻ + CoH2 → CoH⁻ + H", "note": "The methods disagree on the spin of CoH⁻: the doublet is lower in B2GP-PLYP-D3(BJ), by up to 0.23 eV. The relaxed CoH⁻ is taken as the quartet in every method.", "ωB97M-V": 1.85, "PBE0-D3(BJ)": 1.72, "r²SCAN-D4": 1.5, "B2GP-PLYP-D3(BJ)": 2.16, "CCSD(T)": 1.89}, {"member": "e⁻ + IrH2 → IrH⁻ + H", "note": "In the reference determinant of B2GP-PLYP-D3(BJ), IrH⁻ is a mixture of spins (⟨S²⟩ is 1.06, against 0.75 for a pure doublet), which makes B2GP-PLYP-D3(BJ) less sure.", "ωB97M-V": 1.89, "PBE0-D3(BJ)": 1.8, "r²SCAN-D4": 1.82, "B2GP-PLYP-D3(BJ)": 1.82, "CCSD(T)": 1.68}, {"member": "e⁻ + NiH2 → NiH⁻ + H", "note": "The methods disagree on the spin of NiH2: the singlet is lower in B2GP-PLYP-D3(BJ), by up to 0.54 eV. The relaxed NiH2 is taken as the triplet in every method. The methods disagree on the spin of NiH⁻: the singlet is lower in B2GP-PLYP-D3(BJ), by up to 0.58 eV. The relaxed NiH⁻ is taken as the triplet in every method.", "ωB97M-V": 1.61, "PBE0-D3(BJ)": 1.49, "r²SCAN-D4": 1.61, "B2GP-PLYP-D3(BJ)": 1.82, "CCSD(T)": 1.49}, {"member": "e⁻ + PdH2 → PdH⁻ + H", "note": "One start of PdH2 rearranged or fell apart, and ended 1.8 eV lower in the search's def2-SVP. The values are for the intact form.", "ωB97M-V": 0.08, "PBE0-D3(BJ)": -0.01, "r²SCAN-D4": 0.06, "B2GP-PLYP-D3(BJ)": -0.26, "CCSD(T)": -0.24}, {"member": "e⁻ + PtH2 → PtH⁻ + H", "ωB97M-V": 1.77, "PBE0-D3(BJ)": 1.63, "r²SCAN-D4": 1.7, "B2GP-PLYP-D3(BJ)": 1.53, "CCSD(T)": 1.58}, {"member": "e⁻ + CuH2 → CuH⁻ + H", "note": "The double hybrid lies 0.63 eV outside the other functionals' range for this value. Either side may be wrong, as where one determinant describes a species badly.", "ωB97M-V": 0.98, "PBE0-D3(BJ)": 0.86, "r²SCAN-D4": 1.03, "B2GP-PLYP-D3(BJ)": 0.23, "CCSD(T)": 0.81}, {"member": "e⁻ + ZnH2 → ZnH⁻ + H", "ωB97M-V": 2.56, "PBE0-D3(BJ)": 2.44, "r²SCAN-D4": 2.54, "B2GP-PLYP-D3(BJ)": 2.53, "CCSD(T)": 2.53}, {"member": "e⁻ + CdH2 → CdH⁻ + H", "ωB97M-V": 2.14, "PBE0-D3(BJ)": 2.0, "r²SCAN-D4": 2.06, "B2GP-PLYP-D3(BJ)": 2.02, "CCSD(T)": 2.02}, {"member": "e⁻ + BH2 → BH⁻ + H", "ωB97M-V": 3.32, "PBE0-D3(BJ)": 3.34, "r²SCAN-D4": 3.4, "B2GP-PLYP-D3(BJ)": 3.46, "CCSD(T)": 3.29}, {"member": "e⁻ + AlH2 → AlH⁻ + H", "ωB97M-V": 1.87, "PBE0-D3(BJ)": 1.78, "r²SCAN-D4": 1.89, "B2GP-PLYP-D3(BJ)": 1.93, "CCSD(T)": 1.82}, {"member": "e⁻ + GaH2 → GaH⁻ + H", "ωB97M-V": 1.57, "PBE0-D3(BJ)": 1.47, "r²SCAN-D4": 1.54, "B2GP-PLYP-D3(BJ)": 1.57, "CCSD(T)": 1.52}, {"member": "e⁻ + InH2 → InH⁻ + H", "ωB97M-V": 1.19, "PBE0-D3(BJ)": 1.05, "r²SCAN-D4": 1.1, "B2GP-PLYP-D3(BJ)": 1.06, "CCSD(T)": 1.07}, {"member": "e⁻ + CH2 → CH⁻ + H", "ωB97M-V": 3.06, "PBE0-D3(BJ)": 3.11, "r²SCAN-D4": 3.16, "B2GP-PLYP-D3(BJ)": 3.13, "CCSD(T)": 3.09}, {"member": "e⁻ + SiH2 → SiH⁻ + H", "ωB97M-V": 2.15, "PBE0-D3(BJ)": 1.74, "r²SCAN-D4": 1.65, "B2GP-PLYP-D3(BJ)": 2.0, "CCSD(T)": 2.0}, {"member": "e⁻ + GeH2 → GeH⁻ + H", "ωB97M-V": 1.84, "PBE0-D3(BJ)": 1.59, "r²SCAN-D4": 1.5, "B2GP-PLYP-D3(BJ)": 1.76, "CCSD(T)": 1.77}, {"member": "e⁻ + SnH2 → SnH⁻ + H", "ωB97M-V": 1.5, "PBE0-D3(BJ)": 1.28, "r²SCAN-D4": 1.2, "B2GP-PLYP-D3(BJ)": 1.41, "CCSD(T)": 1.41}, {"member": "e⁻ + PbH2 → PbH⁻ + H", "ωB97M-V": 1.39, "PBE0-D3(BJ)": 1.19, "r²SCAN-D4": 1.11, "B2GP-PLYP-D3(BJ)": 1.26, "CCSD(T)": 1.28}, {"member": "e⁻ + NH2 → NH⁻ + H", "ωB97M-V": 3.65, "PBE0-D3(BJ)": 3.68, "r²SCAN-D4": 3.66, "B2GP-PLYP-D3(BJ)": 3.64, "CCSD(T)": 3.63}, {"member": "e⁻ + PH2 → PH⁻ + H", "ωB97M-V": 2.28, "PBE0-D3(BJ)": 2.24, "r²SCAN-D4": 2.27, "B2GP-PLYP-D3(BJ)": 2.29, "CCSD(T)": 2.27}, {"member": "e⁻ + AsH2 → AsH⁻ + H", "ωB97M-V": 1.89, "PBE0-D3(BJ)": 1.85, "r²SCAN-D4": 1.88, "B2GP-PLYP-D3(BJ)": 1.88, "CCSD(T)": 1.87}, {"member": "e⁻ + SbH2 → SbH⁻ + H", "ωB97M-V": 1.37, "PBE0-D3(BJ)": 1.32, "r²SCAN-D4": 1.37, "B2GP-PLYP-D3(BJ)": 1.36, "CCSD(T)": 1.35}, {"member": "e⁻ + BiH2 → BiH⁻ + H", "ωB97M-V": 0.89, "PBE0-D3(BJ)": 0.86, "r²SCAN-D4": 0.92, "B2GP-PLYP-D3(BJ)": 0.87, "CCSD(T)": 0.87}, {"member": "e⁻ + H2O → OH⁻ + H", "ωB97M-V": 3.29, "PBE0-D3(BJ)": 3.29, "r²SCAN-D4": 3.25, "B2GP-PLYP-D3(BJ)": 3.19, "CCSD(T)": 3.26}, {"member": "e⁻ + H2S → SH⁻ + H", "ωB97M-V": 1.59, "PBE0-D3(BJ)": 1.56, "r²SCAN-D4": 1.56, "B2GP-PLYP-D3(BJ)": 1.55, "CCSD(T)": 1.59}, {"member": "e⁻ + H2Se → SeH⁻ + H", "ωB97M-V": 1.18, "PBE0-D3(BJ)": 1.14, "r²SCAN-D4": 1.16, "B2GP-PLYP-D3(BJ)": 1.14, "CCSD(T)": 1.17}], "agreement": {"margin": 0.05, "all methods": {"on_each_member's_sign": {"agree": 44, "disagree": 1}, "on_each_pair's_order": {"agree": 783, "disagree": 98, "too_close_to_tell": 109}}, "PBE0-D3(BJ) against ωB97M-V": {"on_each_member's_sign": {"agree": 44, "disagree": 0, "too_close_to_tell": 1}, "on_each_pair's_order": {"agree": 855, "disagree": 28, "too_close_to_tell": 107}, "mean_difference": -0.0884, "mean_absolute_difference_as_percent_of_the_mean_size": 5.7, "mean_absolute_difference_in_changes_between_members_as_percent_of_their_mean_size": 17.9}, "r²SCAN-D4 against ωB97M-V": {"on_each_member's_sign": {"agree": 45, "disagree": 0}, "on_each_pair's_order": {"agree": 841, "disagree": 50, "too_close_to_tell": 99}, "mean_difference": -0.0509, "mean_absolute_difference_as_percent_of_the_mean_size": 5.2, "mean_absolute_difference_in_changes_between_members_as_percent_of_their_mean_size": 22.7}, "B2GP-PLYP-D3(BJ) against ωB97M-V": {"on_each_member's_sign": {"agree": 44, "disagree": 1}, "on_each_pair's_order": {"agree": 867, "disagree": 27, "too_close_to_tell": 96}, "mean_difference": -0.0484, "mean_absolute_difference_as_percent_of_the_mean_size": 5.4, "mean_absolute_difference_in_changes_between_members_as_percent_of_their_mean_size": 23.5}, "CCSD(T) against ωB97M-V": {"on_each_member's_sign": {"agree": 44, "disagree": 1}, "on_each_pair's_order": {"agree": 881, "disagree": 15, "too_close_to_tell": 94}, "mean_difference": -0.0931, "mean_absolute_difference_as_percent_of_the_mean_size": 5.2, "mean_absolute_difference_in_changes_between_members_as_percent_of_their_mean_size": 14.2}}}]}